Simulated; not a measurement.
{"film": "amorphous LaAlO₃", "guest": "Ir", "charge": "0", "method": "Plane-wave PAW DFT in our DFT code, at Γ, in fixed periodic cells with one added atom of the guest. Many starts were proposed by a learned potential, and r²SCAN found every structure here, with a cutoff of 330 eV, coarse grids and a held total spin. Energies are single points at those structures, with a free spin and the program's search for lower electronic states, in r²SCAN, r²SCAN+rVV10 and PBEsol at 570 eV, and in HSE06 and DD-PBE0 at 510 eV. (The cutoffs are smooth, and the program's warnings quote their upper ends, 10% higher.) Another method may prefer another site, spin or path than r²SCAN's. DD-PBE0 is PBE0 with 1/ε∞ of exact exchange, here 0.29. A full shell with a wide gap was tested for a magnetic state only in r²SCAN. There is no spin–orbit coupling, and no thermal or zero-point term. A cell's highest filled and lowest empty Kohn–Sham levels are given where they lie at the guest, shifted for its images, which can put them outside the gap.", "cells": "The film is modelled by 6 periodic cells, with no surface, which were chosen from 8 for a low energy and a wide gap. First the learned potential PET-MAD-S 1.6 quenched them from the melt at a median rate of about 60 K/ps, with springs to keep hot anions from pairing. r²SCAN, in an earlier build of our DFT code, then aged each by keeping whichever of over 100 local disturbances lowered it, and r²SCAN+rVV10 relaxed it to zero stress. This record uses 2 of them.", "check_against_measurements": "This film and charge haven't been checked. In the method's main check, which it missed, singly charged ions' barriers in SiO₂ and As₂Se₃ were about a quarter too low. Six looser comparisons were from 56% too low to 31% too high, and four disputed or doubtful measurements were missed by factors of 2 to 9.", "known_errors": "Cells' barriers scatter by a median 21% of their mean. A missed chain leaves a barrier too high, and a missed site too low. Searched twice as hard from another seed, 11 barriers under 2.8 eV moved by a mean of 7% (37% at worst). Higher ones are usually too high: 11 moved by a mean of 12% (39% at worst), mostly downwards. The RPA, at r²SCAN's structures, differed from 113 full shells' barriers by a mean of 4%, and VASP's r²SCAN from 14 barriers by 1%. In cells four times as large, 9 barriers at charge +1 moved by a mean of 1.4%, and 3 other saddles weren't found again. Real films have rarer and deeper traps, and other defects, than a few small cells do.", "film_alone": {"atoms_in_a_cell": {"Al": 21, "La": 21, "O": 63}, "density_g_per_cm3": 4.99, "r²SCAN_permittivity_at_Γ_as_a_median_of_three_cells": {"static": 16.14, "optical": 3.48}, "gap_at_Γ_eV": {"r²SCAN": 4.15, "r²SCAN+rVV10": 4.06, "PBEsol": 3.61, "HSE06": 5.2, "DD-PBE0": 6.3}}, "definitions": "A cell's barrier is the highest top on the lowest chain of hops found that takes the guest from its lowest site to a site at least 10 Å away, and counts from the lowest site. The search, in r²SCAN, pulled the guest from the low sites in many directions, ran elastic bands between some of them, converged the saddles that mattered, and relaxed to both sides of each. The other methods were run only at the first site and r²SCAN's one or two highest tops, so they can miss their own highest. It's that atom's own barrier, with no field and no other defect. The charge is the whole cell's, and the barrier has no correction for its images. The film's strain energy is that of its atoms as they stand, with the guest taken away, over the untouched film. Its lasting change compares the last site with the first, each emptied and relaxed. Two of the film's atoms count as bonded up to 0.33 Å over their covalent radii's sum, unless both are Si, Ge, B or P and they share two or more N, O or C neighbours. A bond is listed as broken or made only if their distance also changes by over 0.5 Å, and a metal's contacts with metals, Si or Ge aren't listed.", "this_charge's_mean_energy_over_the_stablest_at_mid-gap_eV": {"r²SCAN": 0.61, "HSE06": 0.85}, "mean_barrier_eV": {"r²SCAN": 1.87, "r²SCAN+rVV10": 1.9, "PBEsol": 1.74, "HSE06": 1.85, "DD-PBE0": 1.87}, "methods_spread_percent_of_r²SCAN's": 9, "methods_agree_on_the_cells'_order": true, "rates": {"about": "log₁₀ of the rate a second of such a move, from each method's mean barrier, with an assumed prefactor of 10¹³ a second, no field, and the film and the charge unchanged. An error of 0.2 eV is 1.5 powers of ten at 400 °C.", "100 °C": {"r²SCAN": -12.3, "r²SCAN+rVV10": -12.7, "PBEsol": -10.5, "HSE06": -12.0, "DD-PBE0": -12.3, "r²SCAN's_slowest_and_fastest_cells": [-13.8, -10.8]}, "400 °C": {"r²SCAN": -1.0, "r²SCAN+rVV10": -1.2, "PBEsol": 0.0, "HSE06": -0.9, "DD-PBE0": -1.0, "r²SCAN's_slowest_and_fastest_cells": [-1.9, -0.2]}}, "by_cell": {"cell 1": {"search": "12 paths that a learned potential proposed, 199 pulls and 12 bands met 157 sites and 41 converged saddles, in 9,200 force calls, of which the last 3,689 gained little or nothing.", "barrier_eV": {"r²SCAN": 1.76, "r²SCAN+rVV10": 1.75, "PBEsol": 1.72, "HSE06": 1.84, "DD-PBE0": 1.86}, "r²SCAN": {"lowest_site": {"film's_bonds_changed": {"broken": {"La–O": 1}, "made": {"La–O": 1}}, "neighbours_Å": "O 2.00, O 2.03, La 2.78, Al 2.79", "guest's_Bader_charge_e": -0.15, "cell's_moment_μB": 1.0, "guest's_Hirshfeld_moment_μB": 0.79, "highest_filled_level": {"over_the_film's_valence_edge_eV": 1.61, "share_on_the_guest": 0.69}, "lowest_empty_level": {"over_the_film's_valence_edge_eV": 2.71, "share_on_the_guest": 0.7}, "film's_strain_energy_eV": 1.22, "atoms_within_3.6_Å_of_the_guest_xyz": "O 0.77 1.58 -0.95; O -0.19 -1.89 0.72; Al -0.30 -2.60 -0.89; La 2.25 -1.01 1.29; Al -2.39 -0.44 -1.38; Al -0.58 2.12 -1.97; O -2.92 -0.79 0.27; O -1.94 1.02 -2.22; O -1.49 -1.88 -2.01; La 1.81 -0.28 -2.56; O 0.37 1.71 2.82; O -2.02 2.46 0.98; O 1.17 -2.79 -1.75; O 2.95 1.35 1.50"}, "highest_top": {"distance_from_the_lowest_site_Å": 9.4, "film's_bonds_changed_since_then": {"broken": {"La–O": 1}, "made": {"La–O": 3}}, "neighbours_Å": "O 2.11, O 2.28, O 2.61, La 2.98, La 3.02", "guest's_Bader_charge_e": -0.18, "cell's_moment_μB": 1.0, "guest's_Hirshfeld_moment_μB": 0.73, "highest_filled_level": {"over_the_film's_valence_edge_eV": 1.45, "share_on_the_guest": 0.74}, "lowest_empty_level": {"over_the_film's_valence_edge_eV": 3.23, "share_on_the_guest": 0.62}, "film's_strain_energy_eV": 0.89, "atoms_within_3.6_Å_of_the_guest_xyz": "O 1.33 0.10 1.63; O -0.66 2.17 0.26; O -0.50 -0.52 -2.51; Al -0.24 0.06 2.65; Al -2.09 1.39 1.08; O 0.53 -2.52 1.12; Al 1.98 -1.54 1.28; O -2.69 0.91 -0.49; La 0.76 -2.45 -1.52; La 1.86 2.35 0.38; O -2.03 0.11 2.32; Al -1.71 2.15 -1.46; O 2.71 -1.69 -0.33; O -0.07 2.23 -2.42; O -1.87 -2.44 -1.49; Al 0.40 0.77 -3.33"}, "hops": [{"top_eV": 1.7, "neighbours_at_the_top_Å": "O 2.06, O 2.19, O 2.20, La 2.50, La 2.88", "next_site_eV": 0.44, "neighbours_there_Å": "O 2.01, O 2.07, O 2.30, La 2.83, La 2.87", "guest_moves_Å": 4.6, "film's_largest_move_Å": 0.9, "lesser_sites_passed": 3}, {"top_eV": 1.71, "neighbours_at_the_top_Å": "O 2.10, O 2.13, O 2.25, La 2.59, La 2.87", "next_site_eV": 0.02, "neighbours_there_Å": "O 1.94, O 2.02, La 2.69, La 3.18", "guest_moves_Å": 4.4, "film's_largest_move_Å": 0.9, "lesser_sites_passed": 4}, {"top_eV": 1.61, "neighbours_at_the_top_Å": "O 1.93, O 2.23, O 2.40, Al 2.50, La 2.66", "next_site_eV": 0.61, "neighbours_there_Å": "O 2.07, O 2.09, O 2.11, Al 2.40", "guest_moves_Å": 5.1, "film's_largest_move_Å": 1.6, "lesser_sites_passed": 8}, {"top_eV": 1.74, "neighbours_at_the_top_Å": "O 1.97, O 2.18, Al 2.51, La 2.71, La 2.83, La 2.85", "next_site_eV": 0.43, "neighbours_there_Å": "O 1.99, O 2.07, O 2.41, Al 2.43, La 2.78", "guest_moves_Å": 3.0, "film's_largest_move_Å": 1.3, "lesser_sites_passed": 6}, {"top_eV": 1.45, "neighbours_at_the_top_Å": "O 1.97, O 2.19, O 2.42, Al 2.47, La 2.63, La 2.87", "next_site_eV": 0.39, "neighbours_there_Å": "O 1.96, O 2.04, La 2.75, La 2.81, Al 3.11", "guest_moves_Å": 2.9, "film's_largest_move_Å": 0.8, "lesser_sites_passed": 1}, {"top_eV": 1.76, "neighbours_at_the_top_Å": "O 2.11, O 2.28, O 2.61, La 2.98, La 3.02", "next_site_eV": 1.11, "neighbours_there_Å": "O 1.99, O 2.04, Al 2.40, La 3.42", "guest_moves_Å": 4.6, "film's_largest_move_Å": 0.6, "lesser_sites_passed": 6}], "film's_bonds_changed_at_the_end": {"broken": {"La–O": 1}, "made": {"La–O": 2}}, "lasting_change_in_the_film_eV": 0.0}}, "cell 2": {"search": "9 paths that a learned potential proposed, 262 pulls and 14 bands met 124 sites and 48 converged saddles, in 10,062 force calls, of which the last 3,690 gained little or nothing.", "barrier_eV": {"r²SCAN": 1.99, "r²SCAN+rVV10": 2.04, "PBEsol": 1.77, "HSE06": 1.86, "DD-PBE0": 1.87}, "r²SCAN": {"lowest_site": {"film's_bonds_changed": {"broken": {"La–O": 1}, "made": {"La–O": 1}}, "neighbours_Å": "O 1.96, O 2.01, Al 3.19, La 3.61", "guest's_Bader_charge_e": -0.2, "cell's_moment_μB": 1.0, "guest's_Hirshfeld_moment_μB": 0.78, "highest_filled_level": {"over_the_film's_valence_edge_eV": 1.71, "share_on_the_guest": 0.65}, "lowest_empty_level": {"over_the_film's_valence_edge_eV": 2.71, "share_on_the_guest": 0.68}, "film's_strain_energy_eV": 1.01, "atoms_within_3.6_Å_of_the_guest_xyz": "O -1.54 -0.63 -1.04; O 1.80 0.73 0.54; Al 2.38 -0.84 1.18; Al -0.58 -1.23 -2.43; La 2.01 1.05 -2.02; La 0.48 2.97 0.92; O 1.31 -1.70 2.31; O -0.54 1.75 2.59; O -2.86 1.06 0.85; Al -2.00 0.85 2.35; La -2.41 1.73 -1.33; O -0.28 1.72 -2.96; O -0.08 -2.86 -1.93; O 2.78 -2.15 0.06; O 0.91 -0.81 -3.34"}, "highest_top": {"distance_from_the_lowest_site_Å": 4.4, "film's_bonds_changed_since_then": {"broken": {"La–O": 3}, "made": {"La–O": 1}}, "neighbours_Å": "O 2.05, O 2.09, O 2.50, Al 2.50, La 2.74", "guest's_Bader_charge_e": -0.11, "cell's_moment_μB": 1.0, "guest's_Hirshfeld_moment_μB": 0.67, "highest_filled_level": {"over_the_film's_valence_edge_eV": 1.77, "share_on_the_guest": 0.55}, "lowest_empty_level": {"over_the_film's_valence_edge_eV": 3.27, "share_on_the_guest": 0.57}, "film's_strain_energy_eV": 1.6, "atoms_within_3.6_Å_of_the_guest_xyz": "O 0.53 0.12 1.98; O 1.25 -1.20 -1.18; O -1.83 -0.14 -1.70; Al -0.64 -1.44 1.94; La -0.99 2.42 -0.81; La 2.89 0.21 -0.64; La -0.68 -2.33 -1.84; O -0.66 -2.88 0.90; O -2.23 -0.71 2.16; Al 0.39 1.74 2.72; O -0.23 3.01 1.72"}, "hops": [{"top_eV": 1.58, "neighbours_at_the_top_Å": "O 1.98, O 2.43, O 2.50, Al 2.84, La 2.87, La 2.92", "next_site_eV": 0.73, "neighbours_there_Å": "O 1.99, O 2.00, O 2.63, La 2.67", "guest_moves_Å": 2.1, "film's_largest_move_Å": 1.1}, {"top_eV": 1.7, "neighbours_at_the_top_Å": "O 2.02, O 2.14, O 2.44, O 2.56, Al 2.57, La 2.63", "next_site_eV": 1.26, "neighbours_there_Å": "O 2.05, O 2.20, O 2.21, Al 2.52, Al 2.58, La 2.77, Al 3.10", "guest_moves_Å": 1.7, "film's_largest_move_Å": 0.7, "lesser_sites_passed": 1}, {"top_eV": 1.99, "neighbours_at_the_top_Å": "O 2.05, O 2.09, O 2.50, Al 2.50, La 2.74", "next_site_eV": 0.91, "neighbours_there_Å": "O 1.92, O 2.00, Al 2.51, La 2.66, La 3.22", "guest_moves_Å": 3.4, "film's_largest_move_Å": 1.7, "lesser_sites_passed": 5}, {"top_eV": 1.79, "neighbours_at_the_top_Å": "O 1.94, O 2.15, O 2.46, Al 2.49, La 2.69", "next_site_eV": 0.51, "neighbours_there_Å": "O 2.04, O 2.10, O 2.27, Al 2.63, La 2.78", "guest_moves_Å": 1.5, "film's_largest_move_Å": 1.6, "lesser_sites_passed": 2}, {"top_eV": 1.7, "neighbours_at_the_top_Å": "O 2.04, O 2.16, O 2.17, La 3.45", "next_site_eV": 0.83, "neighbours_there_Å": "O 1.95, O 2.08, O 2.58, La 2.84, La 3.48", "guest_moves_Å": 1.8, "film's_largest_move_Å": 1.0, "lesser_sites_passed": 1}, {"top_eV": 1.64, "neighbours_at_the_top_Å": "O 2.00, O 2.17, O 2.26, La 2.75, La 2.75", "next_site_eV": 1.39, "neighbours_there_Å": "O 1.98, O 2.02, Al 2.71, La 2.72, La 2.77", "guest_moves_Å": 3.7, "film's_largest_move_Å": 1.3, "lesser_sites_passed": 3}], "film's_bonds_changed_at_the_end": {"broken": {"La–O": 5}, "made": {"La–O": 4}}, "lasting_change_in_the_film_eV": 0.37}}}, "run_times": ["further relaxations at one charge, in r²SCAN at the searches' cutoff, in our DFT code, 2 runs (106 atoms): 134 to 146 s each on one H100.", "a stretch of the search for hops, in r²SCAN at the searches' cutoff, in our DFT code, 4 runs (106 atoms): 852 to 1,310 s each on one H100.", "searches for saddles and their ends with a learned potential, and not DFT, 4 runs (106 atoms): 366 to 579 s each on one shared H100.", "saddles from proposed paths, in r²SCAN at the searches' cutoff, in our DFT code, 2 runs (106 atoms): 340 to 456 s each on one H100.", "single points in r²SCAN, with the search for lower states, in our DFT code, 7 runs (105 to 106 atoms): 70 to 609 s each on 8 vCPUs (AMD EPYC 9755).", "single points in r²SCAN, then r²SCAN+rVV10, then PBEsol, with the search for lower states, in our DFT code, 6 runs (106 atoms): 197 to 259 s each on 8 vCPUs (AMD EPYC 9755).", "single points in HSE06, then DD-PBE0, with the search for lower states, in our DFT code, 6 runs (106 atoms): 29 to 36 s each on one H100.", "relaxations of the film with the guest taken out, in r²SCAN at the searches' cutoff, in our DFT code, 2 runs (105 atoms): 256 to 453 s each on 4 vCPUs (AMD EPYC 9755).", "bands that could complete a lower chain, in r²SCAN at the searches' cutoff, in our DFT code (106 atoms): 43 s on one H100."]}